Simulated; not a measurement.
{"formula": "Rb3AgNp2S6", "space_group": "C2/m", "property": "relaxed structure and formation energy", "method": {"name": "r²SCAN+rVV10", "program": "dft", "known_error": "On compounds of Pa to Cm in our tests, with or without rVV10, it missed over 50 measured formation enthalpies by 0.07 to 0.08 eV per atom and 147 volumes by 2.2% on average."}, "notes": ["A learned potential took the relaxation's first steps, and DFT finished it. No distortion of lower symmetry was looked for, except any that an order of spins or orbitals brings, so the crystal may be unstable against one.", "The values with spin–orbit coupling rest on a further run, with no atom moved and the spins started along c. All the others leave it out. With Pa to Cm we haven't tested the coupling's effect on the formation energy against measurement, and it can differ much between functionals and between programs.", "The hull is built from a list of measured and predicted phases of these elements, in the same method. Most of those were relaxed by a learned potential and then loosely by DFT, which in a few left the potential's cell as it was.", "In our tests the cohesive energies of 22 transition metals missed by 0.4 eV per atom on average, and a compound carries its elements' errors in proportion.", "In our tests the cohesive energies of Th to Cm missed by up to 1 eV per atom.", "A label such as Rb1 counts that element's sites, in the structure's order.", "The formation energy is relative to bcc Rb, fcc Ag, α-Np and orthorhombic S₈.", "Our list of phases has no other structure of this formula, so none was compared.", "A partly filled 5f shell has several states in r²SCAN, and a calculation can end in one that is up to 0.1 eV per atom above the lowest, with another gap and another ranking of the magnetic orders.", "The moments on neptunium are the spins alone, without the orbital moment, which opposes the spin and is usually as large or larger. The real moments on neptunium, and their order, may be quite different, or they may vanish.", "Neptunium has no stable isotope, so this crystal is radioactive.", "With spin–orbit coupling a gap in r²SCAN+rVV10 is usually too narrow, so it needn't be nearer the real one than the gap without.", "r²SCAN+rVV10 can choose the wrong magnetic order, or give one to a crystal that really has none."], "structure": {"cell": {"a": 7.002, "b": 12.175, "c": 7.929, "beta": 106.74}, "sites": [["Rb", "2a", 0, 0, 0], ["Rb", "4g", 0, 0.3451, 0], ["Ag", "2d", 0, 0.5, 0.5], ["Np", "4h", 0, 0.1675, 0.5], ["S", "4i", 0.2135, 0, 0.6898], ["S", "8j", 0.2433, 0.322, 0.6986]], "relaxed_in": "r²SCAN+rVV10", "before_relaxation": {"source": "a calculated one from the Alexandria database", "space_group": "C2/m", "cell": {"a": 7.037, "b": 12.226, "c": 7.992, "beta": 106.79}, "sites": [["Rb", "2a", 0, 0, 0], ["Rb", "4g", 0, 0.343, 0], ["Ag", "2d", 0, 0.5, 0.5], ["Np", "4h", 0, 0.1673, 0.5], ["S", "4i", 0.2099, 0, 0.688], ["S", "8j", 0.2428, 0.3212, 0.6939]]}}, "values": {"formation_energy_eV_per_atom": -1.544, "energy_above_hull_meV_per_atom": 41, "cohesive_energy_eV_per_atom": 4.37, "band_gap_eV": 0.97, "gap_is_direct": false, "least_direct_gap_eV": 1.03, "density_g_per_cm3": 5.29, "volume_Å3_per_atom": 26.97, "magnetic_order": "antiferromagnetic", "kind_of_order_is_decided_in_this_method": true, "net_moment_μB_per_formula_unit": 0.0, "formation_energy_with_spin_orbit_eV_per_atom": -1.539, "band_gap_with_spin_orbit_eV": 0.86, "dimensions_of_bonding": 3, "is_polar": false, "nearest_neighbours_Å": {"Np–S": 2.71, "Ag–S": 2.83, "Rb–S": 3.23}, "neighbours": {"Rb1": "6 S (2 at 3.23 and 4 at 3.34 Å) [RbS₆ octahedron, angles 74 to 106°]", "Rb2": "6 S (2 at 3.26, 2 at 3.28 and 2 at 3.32 Å) [RbS₆ octahedron, angles 73 to 110°]", "Ag": "6 S (2 at 2.83 and 4 at 2.92 Å) [AgS₆ octahedron, angles 84 to 96°]", "Np": "6 S (4 at 2.71 and 2 at 2.72 Å) [NpS₆ octahedron, angles 83 to 94°]", "S1": "2 Np at 2.71 Å, 1 Ag at 2.83 Å and 3 Rb (1 at 3.23 and 2 at 3.28 Å)", "S2": "2 Np at 2.71 and 2.72 Å, 1 Ag at 2.92 Å and 3 Rb (1 at 3.26, 1 at 3.32 and 1 at 3.34 Å)"}, "shortest_distances_of_other_pairs_Å": {"Rb–Rb": 3.77}, "lowest_mixture_of_other_formulas": [{"formula": "Rb2NpS3", "space_group": "C2/m", "share_of_atoms": 0.5, "formation_energy_eV_per_atom": -1.73, "structure_is_from": "Alexandria"}, {"formula": "RbAgNpS3", "space_group": "Cmcm", "share_of_atoms": 0.5, "formation_energy_eV_per_atom": -1.44, "structure_is_by_analogy": true}], "energy_above_that_mixture_meV_per_atom": 41}, "notes_on_the_results": {"notes": ["Through its 6 S, Ag shares edges with 6 Np. Through its 6 S, Np shares edges with 3 Ag and 3 Np. That count leaves out Rb.", "Its gap is called direct or indirect in the zone of the magnetic cell, which is twice as large as the crystal's primitive cell and folds its bands. r²SCAN puts the filled 5f levels of neptunium too high and the empty ones too low, so the real gap may be much wider than r²SCAN's."]}, "run_times": {"relaxation_and_ground_state": ["The learned potential PET-OMat, first guess at the structure, which DFT may not use (12 atoms): 10 s on 4 vCPUs (AMD EPYC).", "r²SCAN+rVV10 single point (12 atoms, 30 k-points, spin-polarised): 3.8 min on 4 vCPUs (Intel Xeon).", "r²SCAN+rVV10 single point, 17 runs (spin-polarised): from 22 s (12 atoms, 100 k-points, light settings) to 33 min (24 atoms, 72 k-points) on 16 vCPUs, summing to 96 min.", "r²SCAN+rVV10 relaxation, 5 runs (spin-polarised): from 97 s (12 atoms, 120 k-points, 2 steps) to 10 min (24 atoms, 72 k-points, 5 steps) on 16 vCPUs, summing to 28 min.", "r²SCAN+rVV10 relaxation (24 atoms, 45 k-points, spin-polarised, 5 steps): 16 min on 32 vCPUs (Intel Xeon).", "r²SCAN+rVV10 relaxation, with its SCF unconverged (24 atoms, 45 k-points, spin-polarised): 8.9 min on 16 vCPUs (Intel Xeon).", "r²SCAN+rVV10 single point with band energies, 3 runs (24 atoms, spin-polarised): from 11 min (18 k-points, bands at 15 k-points) to 24 min (72 k-points, bands at 101 k-points) on 16 vCPUs (Intel Xeon), summing to 55 min.", "r²SCAN+rVV10+SOC single point with band energies, 2 runs (24 atoms, 18 k-points): 21 min (bands at 15 k-points) and 2.1 h (with a search for the band edges over many further k-points) on 16 vCPUs (Intel Xeon).", "Together these used 99 vCPU-hours."]}}